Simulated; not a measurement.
{"formula": "MgCdSi2P4", "space_group": "I-4", "property": "band gap", "method": {"name": "HSE06, without phonons or spin–orbit coupling, but for the values that name the coupling", "program": "dft", "known_error": "In our tests on 150 semiconductors to which it gave 1 to 4 eV, HSE06 missed the measured gap by 0.3 eV on average, and was up to about 1 eV too narrow in ionic ones."}, "structure": {"cell": {"a": 5.703, "c": 10.351}, "sites": [["Mg", "2a", 0, 0, 0], ["Cd", "2c", 0, 0.5, 0.25], ["Si", "2b", 0, 0, 0.5], ["Si", "2d", 0, 0.5, 0.75], ["P", "8g", 0.2057, 0.253, 0.6232]], "relaxed_in": "r²SCAN", "starting_structure": "a calculated one from the Open Quantum Materials Database"}, "values": {"band_gap_eV": 2.11, "gap_type": "direct", "valence_top_at": "Γ", "conduction_bottom_at": "Γ", "least_direct_gap_eV": 2.11, "band_gap_with_spin_orbit_eV": 2.11}, "ground_state": {"method": "r²SCAN", "program": "dft", "energy_above_hull_meV_per_atom": 0, "band_gap_eV": 1.72, "magnetic_order": "none"}, "notes_on_the_results": {"notes": ["Spin–orbit coupling doesn't change the gap in r²SCAN on this structure, and so is taken not to change HSE06's."]}, "run_times": {"this_property": ["HSE06 single point with band energies (8 atoms, 4×4×4 k-mesh, bands at 2 k-points): 20 s on 16 vCPUs (AMD EPYC).", "r²SCAN+SOC single point with band energies (8 atoms, 4×4×4 k-mesh, with a search for the band edges): 69 s on 16 vCPUs (AMD EPYC).", "Together these used 24 vCPU-minutes.", "Of these, the runs added for a study of the band edges with spin–orbit coupling used 18 vCPU-minutes."]}}